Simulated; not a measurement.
{"material": "amorphous W₅₉Ni₂₅Ti₉Al₇", "family": "amorphous metals", "design": {"base": "W", "second": "Ni", "second_percent": 25, "third": "Al", "third_percent": 7, "fourth": "Ti", "fourth_percent": 9}, "nominal_atomic_percent": {"Al": 7.0, "Ni": 25.0, "Ti": 9.0, "W": 59.0}, "method": "One cell of this glass, which learned potentials quenched from the melt and DFT then relaxed. One cell's values scatter about the glass's. So fast a quench leaves more disorder than a real glass has, and the composition may really crystallise or unmix. VASP then calculated the cells in r²SCAN at one k-point, without spin. A cell counts as relaxed if no force is over 0.15 eV/Å. For the moduli, our DFT code relaxed the atoms of this cell further, to a tolerance of 0.01 eV/Å, in r²SCAN at one k-point, at VASP's volume and with spin treated as in VASP. No atom moved by more than 0.02 Å. Our DFT code then relaxed the atoms again under each of six strains, at ±1%. A cell gives no moduli if an atom then moves by over 0.15 Å. One k-point is coarse for a metal, so a finer mesh could move the moduli either way. The moduli are Voigt's averages, an upper bound. Neighbours are counted within the mean of their solid-angle shells, and their means are over the atoms. The mean bond length averages each kind of bond's median. The formation energy is from the elements' crystals and molecules, whose runs had their own cutoff and k-meshes, with no correction.", "check_against_measurements": {"summary": "Against measurements on amorphous metals, this method's mean error, and its root-mean-square error in a change, were: density 3% high and 9% (31 cases); Young's modulus 9% low and 17% (58 cases, and 2 with no value). Over amorphous materials of all sorts, they were 1% high and 2% for 50 bond lengths, and 1% high and 13% for 53 coordination numbers. No formation energy or thermal conductivity was compared. Magnetisations were compared almost only for alloys rich in Fe, Co and Ni. The spins start parallel, so a dilute alloy can keep a moment here and really be no ferromagnet, as Co₄₅Y₅₅ did, with 0.12 T. Moduli for which DFT relaxed the atoms under strain, as here, weren't compared with measurements. In those that were, a learned potential proposed how the atoms shift, which relaxes them less fully, and so gives stiffer values. So this record's method is probably further below measured moduli, on average, than that comparison shows.", "properties": {"density": {"bar": "missed, with an error in a change of 9%, against a bar of 5.5% and 80% for predicting no change", "least_change_taken_as_resolved": "10%"}, "Young's modulus": {"bar": "unchecked", "least_change_taken_as_resolved": "22%"}}}, "atoms_in_the_cell": {"Al": 6, "Ni": 25, "Ti": 9, "W": 58}, "density_g_per_cm3": 14.654, "youngs_modulus_gpa": 174.33, "mean_coordination": 12.551, "mean_bond_length_angstrom": 2.776, "formation_energy_ev_per_atom": 0.15, "bulk_modulus_gpa": 237.307, "shear_modulus_gpa": 63.275, "failures": [], "structure_from_the_learned_potential": {"cubic_cell_side_angstrom": 11.295, "positions_angstrom": {"Al": [[5.211, 1.769, 1.106], [10.811, 10.844, 3.604], [2.125, 9.983, 7.073], [8.358, 4.259, 4.847], [5.053, 3.091, 5.624], [3.072, 2.03, 3.968]], "Ni": [[5.675, 0.929, 7.402], [4.209, 3.457, 10.741], [8.206, 8.463, 9.533], [9.001, 10.135, 1.92], [3.802, 1.763, 9.006], [7.805, 6.415, 8.62], [3.109, 2.815, 1.721], [5.658, 8.897, 9.323], [7.479, 0.636, 0.367], [6.096, 4.915, 4.101], [2.592, 10.071, 10.831], [6.664, 9.497, 4.677], [1.623, 1.244, 8.137], [1.652, 9.458, 2.938], [9.583, 0.482, 8.28], [7.049, 1.86, 5.231], [4.202, 5.374, 5.966], [9.412, 1.806, 6.12], [10.036, 1.915, 3.865], [0.39, 5.068, 7.764], [5.195, 2.64, 3.277], [8.316, 0.085, 3.977], [3.754, 10.746, 8.653], [7.824, 6.737, 4.733], [10.831, 4.048, 9.73]], "Ti": [[3.016, 8.404, 9.191], [9.095, 8.916, 4.745], [11.05, 2.491, 7.812], [6.269, 10.786, 2.338], [2.533, 1.272, 11.029], [7.516, 2.254, 3.026], [1.118, 4.049, 3.351], [7.456, 2.44, 7.529], [5.523, 7.256, 4.986]], "W": [[9.007, 7.684, 0.641], [1.345, 6.061, 10.166], [7.016, 8.182, 2.518], [4.757, 8.761, 0.578], [9.726, 9.201, 7.839], [2.41, 10.81, 4.654], [8.882, 5.014, 10.927], [10.959, 10.881, 6.359], [5.212, 6.88, 7.953], [7.789, 5.688, 2.332], [0.559, 3.529, 0.597], [10.859, 8.403, 2.36], [10.292, 6.206, 3.795], [2.756, 5.903, 7.932], [3.439, 1.027, 6.531], [0.636, 10.525, 9.117], [4.619, 3.915, 8.138], [2.068, 3.595, 9.422], [10.829, 4.019, 5.536], [4.879, 9.648, 6.638], [0.706, 7.752, 7.761], [1.884, 6.899, 3.23], [3.073, 7.851, 5.917], [10.155, 6.57, 9.326], [2.297, 7.957, 0.916], [6.622, 4.479, 9.607], [0.803, 1.615, 5.215], [9.765, 6.583, 6.431], [7.861, 10.971, 6.413], [4.736, 6.705, 2.163], [4.986, 11.04, 10.78], [0.577, 10.576, 0.933], [9.741, 1.264, 1.345], [9.538, 10.545, 10.596], [3.436, 11.061, 1.916], [6.613, 6.811, 11.029], [5.564, 4.455, 1.291], [8.83, 2.212, 9.901], [6.096, 1.914, 9.844], [0.008, 1.464, 10.434], [0.964, 1.427, 2.31], [0.387, 8.557, 5.168], [7.173, 9.521, 0.121], [2.665, 5.14, 1.118], [9.866, 3.829, 2.416], [6.712, 5.195, 6.712], [7.721, 3.129, 0.732], [4.261, 9.071, 3.468], [4.164, 6.093, 10.427], [5.171, 0.292, 4.653], [0.088, 8.476, 10.625], [3.612, 4.792, 3.697], [9.095, 4.397, 7.84], [7.277, 10.857, 8.963], [2.28, 3.517, 6.409], [1.338, 5.905, 5.53], [7.311, 8.327, 7.018], [11.185, 6.044, 1.155]]}}, "structure_relaxed_by_dft": {"cubic_cell_side_angstrom": 11.297, "positions_angstrom": {"Al": [[5.19, 1.79, 1.102], [10.826, 10.831, 3.6], [2.111, 10.033, 7.109], [8.37, 4.339, 4.901], [5.094, 3.096, 5.601], [3.079, 2.007, 3.948]], "Ni": [[5.681, 0.936, 7.368], [4.193, 3.462, 10.77], [8.16, 8.448, 9.495], [8.984, 10.159, 1.891], [3.795, 1.724, 9.01], [7.757, 6.432, 8.626], [3.075, 2.796, 1.717], [5.638, 8.904, 9.321], [7.469, 0.612, 0.332], [6.117, 4.93, 4.078], [2.561, 10.069, 10.82], [6.661, 9.478, 4.621], [1.589, 1.192, 8.114], [1.676, 9.426, 2.917], [9.576, 0.534, 8.268], [7.054, 1.772, 5.291], [4.181, 5.387, 5.967], [9.431, 1.873, 6.135], [10.009, 1.847, 3.866], [0.389, 5.082, 7.796], [5.165, 2.7, 3.226], [8.309, 0.07, 3.959], [3.877, 10.727, 8.611], [7.824, 6.79, 4.683], [10.821, 4.062, 9.763]], "Ti": [[3.034, 8.435, 9.188], [9.104, 8.909, 4.712], [11.062, 2.507, 7.845], [6.319, 10.836, 2.343], [2.529, 1.263, 11.047], [7.483, 2.374, 3.144], [1.14, 4.053, 3.336], [7.48, 2.452, 7.538], [5.475, 7.254, 4.951]], "W": [[9.024, 7.77, 0.603], [1.321, 6.022, 10.18], [7.076, 8.206, 2.486], [4.744, 8.769, 0.593], [9.698, 9.238, 7.848], [2.411, 10.804, 4.654], [8.833, 5.06, 11.028], [10.931, 10.896, 6.347], [5.168, 6.956, 7.863], [7.864, 5.703, 2.331], [0.506, 3.521, 0.643], [10.857, 8.391, 2.377], [10.347, 6.222, 3.813], [2.778, 5.874, 7.965], [3.408, 1.072, 6.528], [0.53, 10.486, 9.142], [4.619, 3.891, 8.13], [2.083, 3.626, 9.416], [10.841, 4.012, 5.567], [4.883, 9.633, 6.583], [0.697, 7.781, 7.777], [1.939, 6.879, 3.26], [3.035, 7.859, 5.991], [10.129, 6.555, 9.323], [2.301, 7.899, 0.904], [6.632, 4.466, 9.61], [0.788, 1.616, 5.194], [9.747, 6.573, 6.427], [7.926, 10.939, 6.401], [4.751, 6.661, 2.123], [4.971, 11.047, 10.8], [0.563, 10.553, 0.96], [9.748, 1.245, 1.336], [9.527, 10.532, 10.559], [3.476, 11.017, 1.922], [6.623, 6.833, 11.033], [5.721, 4.493, 1.246], [8.832, 2.235, 9.925], [6.069, 1.902, 9.838], [0.015, 1.481, 10.442], [0.972, 1.409, 2.301], [0.401, 8.562, 5.189], [7.157, 9.542, 0.08], [2.678, 5.096, 1.107], [9.889, 3.809, 2.494], [6.668, 5.213, 6.741], [7.778, 3.045, 0.787], [4.278, 9.064, 3.426], [4.162, 6.104, 10.422], [5.139, 0.29, 4.651], [0.107, 8.417, 10.66], [3.627, 4.787, 3.69], [9.076, 4.432, 7.901], [7.279, 10.845, 8.945], [2.265, 3.523, 6.37], [1.337, 5.912, 5.595], [7.321, 8.285, 6.948], [11.176, 6.022, 1.193]]}}, "run_times": ["tight r²SCAN relaxation in our DFT code, 6 runs (98 to 102 atoms): 29 to 83 s each on 16 vCPUs (AMD EPYC).", "r²SCAN relaxations in our DFT code at a strain of each sign, 27 runs (98 to 102 atoms): 56 to 166 s each on 16 vCPUs (AMD EPYC, Intel Xeon)."]}